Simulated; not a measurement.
{"formula": "Sc2Co5NiB2", "space_group": "P4/mbm", "property": "electric field gradients and quadrupole couplings", "method": {"name": "r²SCAN", "program": "our DFT code", "known_error": "In our tests on 74 crystals, none a known magnet or with a U, 83 quadrupole couplings lay typically 10% from the measured ones, but small ones can be far off, and in four salts with nearly degenerate d orbitals Fe's Mössbauer splittings were mostly 1.6 to 3 times too large."}, "notes": ["The gradients are for atoms at rest. Vzz is the tensor's principal value of largest size. A coupling is the size of eQVzz/h, for the isotope's tabulated quadrupole moment Q (Stone, IAEA, INDC(NDS)-0833, 2021). A site's number counts its element's sites in the structure's order.", "The gradient at Ni is less sure than the known error says. In our repeats of gradients over 0.3 × 10²¹ V/m² that passed our other checks, our DFT code's and VASP's sizes differed by over a quarter at 17 of 48 sites of Ni and 12 of 44 of Ir, against 4% of all others.", "At Sc, Co1, Co2 and Ni, a coarser mesh of k-points may change the gradient by up to a quarter, or by 0.04 × 10²¹ V/m² where it is small.", "The gradients are those of the magnetic state, whose order, uneven filling of the orbitals or slight distortion can give a site a gradient or an asymmetry that the structure's symmetry forbids. Where it makes a site's atoms differ, the largest is given. An NQR line leaves out the hyperfine field of that order, which would split it.", "The remaining notes are on the crystal's structure and ground state.", "r²SCAN puts the magnetic metals Cr, Fe and Co too low in energy beside many of their compounds, so one that has been made can seem unstable, most of all where that element is among its competing phases.", "r²SCAN can give a metal moments that are too large, or that the real one lacks, and can choose the wrong order."], "caution": "Some of these results are doubtful; see the notes after them.", "structure": {"cell": {"a": 8.627, "c": 2.93}, "sites": [["Sc", "4g", 0.1761, 0.6761, 0], ["Co", "2c", 0, 0.5, 0.5], ["Co", "8j", 0.068, 0.2179, 0.5], ["Ni", "2a", 0, 0, 0], ["B", "4g", 0.3785, 0.8785, 0]], "relaxed_in": "r²SCAN", "starting_structure": "a calculated one from the Alexandria database"}, "values": {"sites": {"Sc": {"Vzz_1e21_V_per_m2": -2.92, "asymmetry": 0.89, "isotope": "45Sc", "quadrupole_coupling_size_MHz": 15.5, "highest_NQR_line_MHz": 3.04}, "Co1": {"Vzz_1e21_V_per_m2": 5.41, "asymmetry": 0.05, "isotope": "59Co", "quadrupole_coupling_size_MHz": 54.9, "highest_NQR_line_MHz": 11.8}, "Co2": {"Vzz_1e21_V_per_m2": 0.44, "asymmetry": 0.62, "isotope": "59Co", "quadrupole_coupling_size_MHz": 4.5, "highest_NQR_line_MHz": 0.926}, "Ni": {"Vzz_1e21_V_per_m2": -3.31, "asymmetry": 0.0, "isotope": "61Ni", "quadrupole_coupling_size_MHz": 13.0, "highest_NQR_line_MHz": 6.48}, "B": {"Vzz_1e21_V_per_m2": 0.19, "asymmetry": 0.09, "Vzz_axis": "at right angles to c", "isotope": "11B", "quadrupole_coupling_size_MHz": 0.184, "highest_NQR_line_MHz": 0.092}}}, "ground_state": {"method": "r²SCAN", "program": "our DFT code", "energy_above_hull_meV_per_atom": 79, "magnetic_order": "ferrimagnetic", "kind_of_order_is_decided_in_this_method": false}, "notes_on_the_results": {"notes": ["Among the atoms of B, Vzz lies along 2 different directions.", "By Löwdin's projections, B's p orbital along the axis of Vzz holds 0.96 electrons, and the two across it 0.98 each on average. These counts move charge from anions to cations, so they compare only between sites with like neighbours, and to about 0.03 electron. In our tests an imbalance of under 0.2 electron followed the gradient poorly.", "Where the asymmetry is near 1, Vzz's sign and axis say little.", "The remaining notes are on the crystal's structure and ground state.", "The magnetic order is undecided, since the lowest states are too close to rank with confidence."]}, "run_times": {"this_property": ["Our DFT code, r²SCAN single point with electric field gradients, 2 runs (20 atoms, spin-polarised): 83 s (384 k-points) and 3.8 min (864 k-points) on 16 vCPUs (Intel Xeon).", "Our DFT code, r²SCAN single point (20 atoms, 384 k-points, spin-polarised): 62 s on 16 vCPUs (AMD EPYC).", "Together these used 1.7 vCPU-hours."]}}